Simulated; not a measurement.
{"formula": "Bi2SbS4Br", "space_group": "C2/m", "property": "electric field gradients and quadrupole couplings", "method": {"name": "r²SCAN+rVV10", "program": "dft", "known_error": "In our tests on 74 crystals, 83 quadrupole couplings of various elements lay typically 10% from the measured ones, and within 25% four times in five, though small ones can be far off."}, "notes": ["The gradients are for atoms at rest. Vzz is the tensor's principal value of largest size. A coupling is the size of eQVzz/h, for the isotope's tabulated quadrupole moment Q (Stone, IAEA, INDC(NDS)-0833, 2021, and for Bi arXiv:2503.19488). A site's number counts its element's sites in the structure's order. The gradients are calculated with harder PAW data than usual, which can change the gradients at elements other than Bi by about a tenth.", "Spin–orbit coupling is left out, which can move the gradients at and beside Bi and Sb. In our tests it moved some heavy elements' by next to nothing, and Bi's in Bi₂Se₃ by over half.", "The remaining notes are on the crystal's structure and ground state.", "Without spin–orbit coupling, the gap in r²SCAN+rVV10 of a compound of Pb, Bi or Po can be far wider than the real one, as it is in PbTe and Bi₂Te₃.", "With spin–orbit coupling a gap in r²SCAN+rVV10 is usually too narrow, so it needn't be nearer the real one than the gap without."], "caution": "Some of these results are doubtful; see the notes after them.", "structure": {"cell": {"a": 12.74, "b": 3.976, "c": 8.444, "beta": 113.22}, "sites": [["Bi", "4i", 0.2082, 0, 0.7216], ["Sb", "2a", 0, 0, 0], ["S", "4i", 0.1648, 0, 0.3273], ["S", "4i", 0.369, 0, 0.0551], ["Br", "2d", 0, 0.5, 0.5]], "relaxed_in": "r²SCAN+rVV10", "starting_structure": "a calculated one, made by putting other elements into a structure from the Materials Project or the Crystallography Open Database and relaxing it with the learned potential PET-OMat"}, "values": {"sites": {"Bi": {"Vzz_1e21_V_per_m2": 18.1, "asymmetry": 0.82, "Vzz_axis": "at 72° to its shortest bond (to S)", "isotope": "209Bi", "quadrupole_coupling_size_MHz": 185, "highest_NQR_line_MHz": 29.1}, "Sb": {"Vzz_1e21_V_per_m2": 1.0, "asymmetry": 0.98, "isotope": "121Sb", "quadrupole_coupling_size_MHz": 13.2, "highest_NQR_line_MHz": 3.5}, "S1": {"Vzz_1e21_V_per_m2": 2.38, "asymmetry": 0.98, "isotope": "33S", "quadrupole_coupling_size_MHz": 4.0, "highest_NQR_line_MHz": 2.3}, "S2": {"Vzz_1e21_V_per_m2": -0.58, "asymmetry": 0.73, "isotope": "33S", "quadrupole_coupling_size_MHz": 0.969, "highest_NQR_line_MHz": 0.526}, "Br": {"Vzz_1e21_V_per_m2": -18.1, "asymmetry": 0.74, "isotope": "79Br", "quadrupole_coupling_size_MHz": 135, "highest_NQR_line_MHz": 73.5}}}, "ground_state": {"method": "r²SCAN+rVV10", "program": "dft", "energy_above_hull_meV_per_atom": 29, "magnetic_order": "none"}, "notes_on_the_results": {"notes": ["By Löwdin's projections, Bi's p orbital along the axis of Vzz holds 0.69 electrons, and the two across it 0.73 each on average. These counts move charge from anions to cations, so they compare only between sites with like neighbours, and to about 0.03 electron. In our tests an imbalance of under 0.2 electron followed the gradient poorly.", "Where the asymmetry is near 1, Vzz's sign and axis say little."]}, "run_times": {"this_property": ["r²SCAN+rVV10 single point with electric field gradients (8 atoms, 225 k-points, 800 eV cutoff): 29 s on 4 vCPUs (AMD EPYC).", "r²SCAN+rVV10 single point (8 atoms, 225 k-points): 26 s on 4 vCPUs (AMD EPYC).", "Together these used 3.7 vCPU-minutes."]}}